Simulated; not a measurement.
{"formula": "C11H12N4O3S", "space_group": "P-1", "property": "refractive index and optical absorption", "method": {"name": "r²SCAN+rVV10 by independent particles, moved to HSE06's gap, without excitons, local fields, phonons or spin–orbit coupling", "program": "dft", "known_error": "In our tests on three crystals of molecules or rare-gas atoms the refractive index was 6 to 9% too high, partly because their relaxed cells are denser than the measured ones."}, "notes": ["Local fields, which are strong in a molecule or a molecular ion, would lower the index most along its bonds, and can halve the birefringence, though they hardly changed a carbonate's.", "The onsets rest on HSE06's gap, which is too narrow in such crystals, and leave out excitons, which lower a real edge and so take back much of that error, or reverse it. In our two tests, that gap lay 0.3 and 0.4 eV above the measured edge of absorption.", "Coordinates of k are in the reciprocal axes of the conventional cell.", "The remaining notes are on the crystal's structure and ground state.", "In a crystal of molecules, the gap in r²SCAN+rVV10 was typically 35 to 45% narrower than by G₀W₀ in our tests."], "values": {"refractive_index_at_long_wavelengths": 1.82, "electronic_permittivity": 3.32, "refractive_index_at_589_nm": 1.88, "refractive_index_at_589_nm_by_polarisation": {"at 42° from a": 1.58, "at 55° from b": 1.96, "at 42° from b": 2.07}, "birefringence_at_long_wavelengths": 0.41, "birefringence_at_589_nm": 0.49, "abbe_number": 17, "onset_of_direct_absorption_at_1_per_μm_eV": 3.66, "onset_above_band_gap_eV": 0.14, "onset_of_direct_absorption_at_10_per_μm_eV": 3.79, "direct_absorption_at_589_nm_per_μm": 0, "efficiency_of_an_ideal_solar_cell_0.5_μm_thick_by_direct_absorption_percent": 0.7}, "structure": {"cell": {"a": 7.842, "b": 8.241, "c": 10.05, "alpha": 97.19, "beta": 91.1, "gamma": 114.49}, "sites": [["C", "2i", 0.0171, 0.4302, 0.3136], ["C", "2i", 0.0488, 0.3028, 0.3769], ["C", "2i", 0.0737, 0.8775, 0.6548], ["C", "2i", 0.1319, 0.7339, 0.2698], ["C", "2i", 0.1378, 0.6233, 0.7795], ["C", "2i", 0.1609, 0.2802, 0.9938], ["C", "2i", 0.1837, 0.4787, 0.823], ["C", "2i", 0.2232, 0.9328, 0.7522], ["C", "2i", 0.2552, 0.8055, 0.8137], ["C", "2i", 0.2846, 0.918, 0.2866], ["C", "2i", 0.3294, 0.449, 0.7283], ["H", "2i", 0.0532, 0.9786, 0.6057], ["H", "2i", 0.1287, 0.0709, 0.0942], ["H", "2i", 0.1685, 0.3459, 0.4496], ["H", "2i", 0.2283, 1.0174, 0.3146], ["H", "2i", 0.2601, 0.6508, 0.4086], ["H", "2i", 0.3216, 0.2785, 0.1541], ["H", "2i", 0.3141, 0.0749, 0.7776], ["H", "2i", 0.347, 0.9448, 0.191], ["H", "2i", 0.3745, 0.8455, 0.8866], ["H", "2i", 0.3918, 0.9343, 0.3637], ["H", "2i", 0.4435, 0.288, 0.5555], ["H", "2i", 0.4725, 0.6796, 0.5833], ["O", "2i", 0.2724, 0.3018, 0.6536], ["O", "2i", 0.4605, 0.7266, 0.5009], ["O", "2i", 0.4857, 0.5816, 0.7328], ["N", "2i", 0.014, 0.3112, 0.8172], ["N", "2i", 0.0265, 0.1922, 0.898], ["N", "2i", 0.1415, 0.6118, 0.341], ["N", "2i", 0.2105, 0.2023, 0.0854], ["S", "2i", 0.2783, 0.5167, 0.9982]], "relaxed_in": "r²SCAN+rVV10", "starting_structure": "a measured one from the Crystallography Open Database"}, "ground_state": {"method": "r²SCAN+rVV10", "program": "dft", "energy_above_hull_meV_per_atom": 202, "magnetic_order": "none"}, "notes_on_the_results": {"notes": ["Every transition is moved up by 0.80 eV, which makes the least direct gap 3.55 eV, as in HSE06. The band gap in HSE06 is 3.52 eV, and without phonons nothing is absorbed between the two.", "The transition across r²SCAN+rVV10's least direct gap, at the zone-boundary point k = (0, 0, 0.5), is forbidden or nearly so: its Kane energy 2|p|²/m is under 0.01 eV. The first transition at that point whose mean Kane energy is 1 eV or more lies 1.45 eV higher.", "Some polarisation reaches 1 per μm at 3.63 eV, and at 4.81 eV all of them do, a spread of 1.18 eV. The first polarisation lies at 28° from b and the last at 46° from c, 80° apart. In between, the strongest absorption falls back to 0.04 per μm, at 4.50 eV.", "Up to 11 eV, the mean ε₂, smoothed by 0.1 eV, has 5 peaks, of which the lowest in energy and the most prominent are 2.3 at 4.0 eV, 4.0 at 5.1 eV, 2.2 at 6.2 eV and 1.9 at 8.1 eV.", "The remaining notes are on the crystal's structure and ground state.", "Its volume ends 5% smaller than in the measured structure from which it began. The calculation leaves out thermal and zero-point expansion."]}, "run_times": {"this_property": ["HSE06 single point with band energies (62 atoms, 18 k-points, bands at 6 k-points): 38 s on 32 vCPUs (Intel Xeon).", "r²SCAN+rVV10 single point with independent-particle optics (62 atoms, 40 k-points, 245 bands, k·p interpolation between the k-points): 73 s on 16 vCPUs (Intel Xeon).", "r²SCAN+rVV10 single point with independent-particle optics (62 atoms, 40 k-points, 1 k-point for the optics, 86 empty bands): 56 s on 16 vCPUs (Intel Xeon).", "Together these used 55 vCPU-minutes."]}}